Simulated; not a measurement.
{"formula": "HfZn2Al5", "space_group": "C2/m", "property": "Bader charges", "method": {"name": "r²SCAN, with Bader's analysis of the density", "program": "our DFT code", "known_error": "In our tests on over 100 crystals, our DFT code's and VASP's mean charges of an element differed by 0.01 e in the median, and by about 0.3 e at most, in perchlorates, where our DFT code's match a calculation with all the electrons."}, "notes": ["Sites are numbered by element in the order of the structure's list, and are given only where an element's atoms differ by 0.05 e or more.", "A Bader charge is not an oxidation state: in a salt it's usually smaller, and in an alloy it also counts how the atoms share the space.", "Our own script averages the atoms' charges, and gives any maximum of the density on a bond between two like atoms of a non-metal or metalloid to those atoms.", "Electrons between the atoms, as in an electride, count as an atom's unless the density has a maximum there.", "The values leave out spin–orbit coupling."], "values": {"mean_charges_e": {"Hf": 0.7, "Zn": -0.64, "Al": 0.12}, "charges_of_unlike_sites_e": {"Al1": -0.2, "Al2": 0.2}, "mean_basin_volumes_Å3": {"Hf": 16.9, "Zn": 18.7, "Al": 15.6}}, "structure": {"cell": {"a": 5.71, "b": 5.489, "c": 8.647, "beta": 102.43}, "sites": [["Hf", "2a", 0, 0, 0], ["Zn", "4i", 0.2891, 0, 0.5215], ["Al", "2b", 0, 0.5, 0], ["Al", "8j", 0.1648, 0.2509, 0.7478]], "relaxed_in": "r²SCAN", "starting_structure": "a calculated one from the Alexandria database"}, "ground_state": {"method": "r²SCAN", "program": "our DFT code", "energy_above_hull_meV_per_atom": 66, "magnetic_order": "none"}, "run_times": {"this_property": ["Our DFT code, r²SCAN single point with Bader charges (8 atoms, 700 k-points): 16 s on 16 vCPUs (AMD EPYC)."]}}